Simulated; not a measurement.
{"title": "A matched pair for the selective deposition of Mo: Mo(NMe₂)₄, with BuSH as the inhibitor, on W(110) and on Si₃N₄", "precursor": "Mo(NMe₂)₄ [tetrakis(dimethylamido)molybdenum]", "inhibitor": "BuSH [butanethiol]", "co-reactant": "H₂ [hydrogen]", "series": ["Selective deposition: each precursor, after BuSH [butanethiol], on two surfaces. The first is bare W(110), and the second is amorphous Si₃N₄ with 4.3 NH₂ and 4.3 NH per nm²", "Selective deposition: Mo(NMe₂)₄ [tetrakis(dimethylamido)molybdenum], after each inhibitor, on two surfaces. The first is bare W(110), and the second is amorphous Si₃N₄ with 4.3 NH₂ and 4.3 NH per nm²"], "method": "Plane-wave PAW DFT, on periodic slabs. Learned potentials quenched any glass and proposed the poses and paths, and r²SCAN+rVV10 refined the lowest, so it gives the structures, bond lengths and charges. The other functionals' energies are single points on those structures, with hybrids only where the slab has a gap. A lower pose or path may exist, and only a few sorts of first reaction were searched. On a layer those were up to three sorts at what is left of the surface, and one attack on the inhibitor.", "known_errors": "Such calculations failed our test of whether they predict a measured selectivity. A kinetic rule, which we fixed beforehand, turned their energies into a call of growth on one surface, on the other, or with no selectivity. It was right for 22 of 50 published cases (44%), where always saying “no selectivity” is right for 25. Of the 25 selective cases it got 6 and had 3 backwards, and it called 9 of the other 25 selective. Where all the functionals agreed it was right for 19 of 38. On 24 further cases it got 11, as does that same guess. This tests the slabs, the energies and that rule together, and says nothing of any one energy's accuracy. The simpler comparisons of rates that are given here weren't tested themselves, and neither they nor the methods' agreement should be read as a forecast of whether or where a film grows. Each surface is one small, ideal patch, which is taken to stay as it is. A rate is that of the most reactive site that was found, however scarce, so a face with few such sites can seem as reactive as one with many. Steps, grain boundaries, dirt, later reactions, the precursor's decomposition in the gas and the growth of nuclei are left out, so a ratio of first steps' rates isn't a film's selectivity. This method's transition states missed our check against measurements: r²SCAN+rVV10 put 18 of 19, mostly of small molecules on silicon and metals, lower against the gas than experiments do, and was off by 0.38 eV on average (76% of their mean size, or 3.7 decades in a rate at 250 °C), and rev-vdW-DF2 by 0.30 eV (59%). A second check judged r²SCAN+rVV10's mean errors by pass marks that we fixed beforehand. Its measurements are mostly of small molecules, and its desorptions mostly of weakly bound ones, near 200 K. The 55 free-energy barriers to desorption from metals were 22% off, mostly too high, which passes, but is no better than guessing one value for all (rev-vdW-DF2 was 30% off, mostly too low, and misses). Without Au and Ag r²SCAN+rVV10's error is 32%, which would miss. The 31 on bare oxides and graphite were 18% off, which passes (rev-vdW-DF2 was 29% off, and misses). The 20 prefactors of desorption were 1.5 decades off, mostly too high, which only just passes, but is no better than guessing one value for all. The 16 free-energy barriers to a first reaction on metals were 26% off, mostly too low, which misses (rev-vdW-DF2 was 26% off, mostly too low, and misses). The 14 free-energy barriers to a layer's decomposition on metals were 51% off, mostly too high, which misses, and is no better than guessing one value for all (rev-vdW-DF2 was 50% off, and misses). The worst was four times too high, in a perfect layer that left its fragments no free site, and 3 more layers gave no value. The 10 chances that a precursor reacts at a collision were 4.2 decades off, too high in 8, which misses, and is no better than guessing one value for all (rev-vdW-DF2 was 4.0 decades off, too high in 8, and misses). About half of those references are our estimates from the dose that saturates a face, whereas the calculation is for its best site. The 12 chances that H₂ or CH₄ reacts at a collision with a metal were 1.6 decades off, too high in 12, which passes (rev-vdW-DF2 was 1.0 decades off, too high in 10, and passes). The 43 full layers' densities were 27% off, which misses. On metals the outcome was right for 42 of 43 molecules that react on heating, and 18 of 27 that leave whole, which misses. Another 5 of its slowest cases hadn't ended. No rate was checked for a precursor of Mo, Ru or Hf, on a native oxide, or for any precursor on a layer. The Si₃N₄ slab isn't in its lowest form. The values here count from the slab as it was prepared, unless they say otherwise.", "definitions": "Energies are electronic ones, in eV, with no zero-point term. A binding energy, a top and a reaction energy count from the surface and the molecule apart, and are negative where they lie lower. A reaction's top is its highest saddle, or what stands in for one, and its products may lie higher still. Its barrier is that top above the whole molecule's bound state, as it's given. No barrier was searched between that state and the gas or a path's start, so the desorption barrier is taken as the binding's size. A reaction's values are those of the site where its path was followed, and its product may lie lower at another. A table of the fastest reaction's rates takes each method's own fastest at each temperature. But on a layer each reaction's way in from the gas was followed too, and gives the top where it's the harder step. A layer's loss counts from the intact layer, with any co-reactant apart. It's that of one of the better-held molecules, so a weaker one may go sooner, and the last ones later. A method that has no value for it is given r²SCAN+rVV10's in the fates. Those and the uptakes are a freshly dosed layer's, before any co-reactant. A star marks what is bound to the surface, and ·H a molecule or ligand that has taken up a hydrogen.", "rates": {"about": "Rates are by transition-state theory, from each named method's energies on r²SCAN+rVV10's structures, with a value for each temperature. The spread is the range of the methods' logarithms. rev-vdW-DF2 and optB88-vdW are close kin, so their agreement shows little. Gases are ideal, with their translation, rigid rotation, symmetry number and spin. Calculated vibrations are r²SCAN+rVV10's harmonic ones, of the whole molecule and of the surface's light atoms that it engages. A small imaginary one counts as real, and any under 50 cm⁻¹ is raised to that. Estimated vibrations come from a rule of ours, which turns a gas's rigid motions into soft vibrations and is fitted to calculated ones, so their prefactors are only typical ones. On 919 calculated states, most of them outside that fit, it misses the free energy's thermal part by 12% on average (about 13-fold in a rate at 280 °C), and by far more with bulky ligands, so it's shifted to match a like calculated state where there is one. For a bulky precursor that is bonded or reacting on an insulator's layer, that shift instead comes from fits of ours to how tightly its structure is held, made on about 4,000 calculated states. With each face left out in turn, they miss those states' thermal part by 5% on average (about threefold in a rate at 250 °C). They're less sure in the most crowded states, and at a top that is no saddle. On a conductor's layer the same fits are used, and are less sure, since they were made on insulators. They're corrected there by half of their mean miss on the clean face, for that precursor or else for others. Every site is taken to cover 0.2 nm², to match the calculated one, to ignore its neighbours and to trap each molecule that strikes it while it's empty. Desorption follows from that by detailed balance. “At once” marks a constant over kT/h, about 10¹³ s⁻¹, where this theory fails and no spread is given. A reaction's rate is how fast an unreacted site is converted for good, if that were its only reaction. A product can fall back until its by-product leaves, or until a further step uses it up, which is assumed to take a second. Only the time that a site spends unreacted is counted, so a rate can exceed that step's. A reaction with no barrier, whose product lies below the bound molecule, is taken straight from the gas, with no wait as that molecule, so its rate is an upper limit. A layer's group that leaves as a molecule counts as lost only once it's in the gas. An H atom that splits off an arriving molecule on a metal is assumed not to return. The rate includes the wait for a molecule, so it can't exceed the collisions, and methods that all reach that limit may still differ on the barrier. Tunnelling, other conformers and a weakly bound molecule's free gliding are left out, so the spread isn't the whole error. These are single steps on an ideal face, and not rates of growth.", "celsius": [150, 250, 350], "pressures_Pa": {"precursor": 10, "inhibitor": 100, "co-reactant": 100}}, "surfaces": {"W(110)": {"is": "bare W(110)", "work_function_eV": {"r²SCAN+rVV10": 4.99}}, "Si₃N₄": {"is": "amorphous Si₃N₄ with 4.3 NH₂ and 4.3 NH per nm²", "note": "This is one patch of 1.2 nm² of one glass, whose sites differ from each other and from other patches'. Its top has tetrahedra that share an edge, which may be unusually reactive.", "its_form_here": "These are the values of another form of the surface, 0.02 eV below the prepared one in r²SCAN+rVV10, to which it relaxed once a molecule was taken off.", "slab's_band_edges_from_the_vacuum_eV": {"r²SCAN+rVV10": {"highest_filled": -4.76, "lowest_empty": -0.85}, "HSE06-D3(BJ)": {"highest_filled": -5.39, "lowest_empty": -0.79}}}}, "precursor_on_the_clean_surfaces": {"W(110)": {"cell": "1.13 nm², 64 atoms before the gas, 3×3 k-points and 510 eV", "doubts": ["Some of these results are doubtful; see the notes after them."], "whole_molecule": {"held_by": "4 bonds between its Mo and the face's W and 3 bonds between its N and the face's W", "shortest_distances_Å": {"its Mo to the face's W": 2.62, "its N to the face's W": 2.16}, "its_most_stretched_bond": "Mo–N, by 22%", "bader_charge_of_the_bound_molecule_e": -1.05, "binding_energy_eV": {"r²SCAN+rVV10": -4.86, "rev-vdW-DF2": -4.29, "optB88-vdW": -4.21, "spread": "0.65 eV (13%)"}, "vibrations": "calculated", "desorption": {"log10_prefactor_per_second_at_250_C": 23.0, "log10_rate_constant_per_second": {"r²SCAN+rVV10": [-34.2, -23.3, -15.9], "rev-vdW-DF2": [-27.4, -17.8, -11.2], "optB88-vdW": [-26.4, -16.9, -10.6], "spread": [7.8, 6.4, 5.3]}}}, "fastest_reaction_by_r²SCAN+rVV10_at_250_C": {"equation": "Mo(NMe₂)₄ → C₈H₂₃MoN₄* + H*, by C–H scission", "sort": "scission of one of its C–H bonds", "lengths_at_its_top_Å": {"C–H, parting": 1.44}, "bader_charge_of_the_gas's_atoms_at_its_end_e": -1.88, "reaction_energy_eV": {"r²SCAN+rVV10": -6.15, "rev-vdW-DF2": -5.38, "optB88-vdW": -5.16, "spread": "0.99 eV (16%)"}, "vibrations": "calculated and estimated", "log10_prefactor_per_second_at_250_C": 13.0}, "other_reactions": [{"equation": "Mo(NMe₂)₄ → Mo(NMe₂)₃* + NMe₂*", "doubts": ["Some of these results are doubtful; see the notes after them."], "r²SCAN+rVV10": {"reaction_energy_eV": -5.64}, "notes_on_the_results": {"doubts": ["One of its bonds parts where no saddle was located, so its saddle is that of another stage."]}}], "notes_on_the_results": {"doubts": ["The bound molecule has a bond far longer than in the gas (Mo–N, by 22%), so it's only loosely called whole.", "The search for poses also met a reacted state (Mo(NMe₂)₄ → MoC₈H₂₂N₄* + H* + H*) at about -6.9 eV in r²SCAN+rVV10, below the bound molecule and every product on the surface that is given. No path to it is given, so the molecule may be held more firmly than these values and rates suggest."]}}, "Si₃N₄": {"cell": "1.16 nm², 105 atoms before the gas, 1×1 k-points and 510 eV", "doubts": ["Some of these results are doubtful; see the notes after them."], "whole_molecule": {"held_by": "no bond or hydrogen bond, going by distances", "shortest_distances_Å": {"its H to the face's H": 2.0}, "bader_charge_of_the_bound_molecule_e": -0.01, "binding_energy_eV": {"r²SCAN+rVV10": -0.83, "rev-vdW-DF2": -0.71, "optB88-vdW": -1.03, "HSE06-D3(BJ)": -0.99, "ωB97M-V": -0.95, "spread": "0.32 eV (39%)"}, "vibrations": "calculated", "desorption": {"log10_prefactor_per_second_at_250_C": 18.6, "log10_rate_constant_per_second": {"r²SCAN+rVV10": [9.9, 11.6, 12.7], "rev-vdW-DF2": [11.4, 12.8, "at once"], "optB88-vdW": [7.5, 9.7, 11.1], "HSE06-D3(BJ)": [8.0, 10.1, 11.4], "ωB97M-V": [8.5, 10.4, 11.7], "spread": [3.9, 3.1, null]}}}, "fastest_reaction_by_r²SCAN+rVV10_at_250_C": {"equation": "N–H* + Mo(NMe₂)₄ → N–Mo(NMe₂)₃* + HNMe₂", "doubts": ["Some of these results are doubtful; see the notes after them."], "sort": "exchange of its NMe₂ with the face's N–H", "lengths_at_its_top_Å": {"N–H, parting": 1.35, "H–N, forming": 1.24, "Mo–N, forming": 2.47}, "reaction_energy_with_the_by_product_in_the_gas_eV": {"r²SCAN+rVV10": -0.39, "rev-vdW-DF2": -0.31, "optB88-vdW": -0.54, "HSE06-D3(BJ)": -0.61, "ωB97M-V": -0.53, "spread": "0.30 eV (77%)"}, "desorption_barrier_of_the_by_product_eV": {"r²SCAN+rVV10": 0.31, "rev-vdW-DF2": -0.13, "optB88-vdW": 0.04, "HSE06-D3(BJ)": 0.13, "ωB97M-V": 0.17, "spread": "0.44 eV (142%)"}, "vibrations": "calculated", "log10_prefactor_per_second_at_250_C": 11.9, "notes_on_the_results": {"doubts": ["The total spin changes on its way, and that crossing wasn't calculated."]}}, "other_reactions": [{"equation": "Mo(NMe₂)₄ → MoC₈H₂₄N₄*, with new covalent bonds, with further changes of bonds", "r²SCAN+rVV10": {"reaction_energy_eV": -1.34}, "notes_on_the_results": {"doubts": ["Bonds other than its own changed too, and the energies include that."]}}], "notes_on_the_results": {"doubts": ["D3's coefficients for Mo switch near these structures, by a step of about 0.11 eV for each such atom, so HSE06-D3(BJ)'s values are less sure."]}}}, "inhibitor_on_the_clean_surfaces": {"W(110)": {"cell": "1.13 nm², 64 atoms before the gas, 3×3 k-points and 510 eV", "whole_molecule": {"held_by": "2 bonds between its S and the face's W", "shortest_distances_Å": {"its S to the face's W": 2.42}, "bader_charge_of_the_bound_molecule_e": -0.22, "binding_energy_eV": {"r²SCAN+rVV10": -2.16, "rev-vdW-DF2": -1.87, "optB88-vdW": -1.83, "spread": "0.33 eV (15%)"}, "vibrations": "calculated", "desorption": {"log10_prefactor_per_second_at_250_C": 18.3, "log10_rate_constant_per_second": {"r²SCAN+rVV10": [-6.5, -1.8, 1.4], "rev-vdW-DF2": [-3.0, 1.1, 3.8], "optB88-vdW": [-2.5, 1.5, 4.2], "spread": [4.0, 3.3, 2.8]}}}, "fastest_reaction_by_r²SCAN+rVV10_at_250_C": {"equation": "BuSH → SBu* + H*, by S–H scission", "doubts": ["Some of these results are doubtful; see the notes after them."], "sort": "scission of its S–H bond", "bader_charge_of_the_gas's_atoms_at_its_end_e": -1.09, "vibrations": "calculated", "notes_on_the_results": {"doubts": ["No barrier was found on the path to its product, so its rate is an upper limit."]}}, "other_reactions": [{"equation": "BuSH → C₄H₉* + S* + H*, in which further bonds part too", "doubts": ["Some of these results are doubtful; see the notes after them."], "notes_on_the_results": {"doubts": ["Bonds other than its own changed too, and the energies include that.", "A path with a saddle 0.62 eV lower was passed over, for its poorer product or its other stages.", "Its reaction energy is that of a lower form of the product, to which no way was calculated."]}}]}, "Si₃N₄": {"cell": "1.16 nm², 105 atoms before the gas, 1×1 k-points and 510 eV", "whole_molecule": {"held_by": "1 hydrogen bond between its H and the face's N and 1 hydrogen bond between its S and the face's H", "shortest_distances_Å": {"its H to the face's N": 2.03, "its S to the face's H": 2.5}, "bader_charge_of_the_bound_molecule_e": -0.04, "binding_energy_eV": {"r²SCAN+rVV10": -0.77, "rev-vdW-DF2": -0.71, "optB88-vdW": -0.87, "HSE06-D3(BJ)": -0.88, "ωB97M-V": -0.77, "spread": "0.17 eV (22%)"}, "vibrations": "calculated", "desorption": {"log10_prefactor_per_second_at_250_C": 17.4, "log10_rate_constant_per_second": {"r²SCAN+rVV10": [9.4, 10.9, 11.9], "rev-vdW-DF2": [10.1, 11.5, 12.4], "optB88-vdW": [8.2, 9.9, 11.1], "HSE06-D3(BJ)": [8.0, 9.8, 11.0], "ωB97M-V": [9.4, 10.9, 11.9], "spread": [2.1, 1.7, 1.4]}}}, "fastest_reaction_by_r²SCAN+rVV10_at_250_C": {"equation": "NH₂* + BuSH → SBu* + NH₃", "sort": "condensation of its S–H with the face's N–H group", "lengths_at_its_top_Å": {"S–H, parting": 2.42, "H–N, forming": 1.02, "Si–S, forming": 2.84}, "reaction_energy_with_the_by_product_in_the_gas_eV": {"r²SCAN+rVV10": -0.19, "rev-vdW-DF2": -0.22, "optB88-vdW": -0.29, "HSE06-D3(BJ)": -0.34, "ωB97M-V": -0.2, "spread": "0.15 eV (79%)"}, "the_same_with_the_product_settled_to_a_lower_form_which_the_rates_do_not_use_eV": {"r²SCAN+rVV10": -0.32, "rev-vdW-DF2": -0.33, "optB88-vdW": -0.42, "HSE06-D3(BJ)": -0.46, "ωB97M-V": -0.36, "spread": "0.14 eV (44%)"}, "desorption_barrier_of_the_by_product_eV": {"r²SCAN+rVV10": 0.54, "rev-vdW-DF2": 0.51, "optB88-vdW": 0.57, "HSE06-D3(BJ)": 0.56, "ωB97M-V": 0.55, "spread": "0.06 eV (11%)"}, "vibrations": "calculated", "log10_prefactor_per_second_at_250_C": 11.6}, "other_reactions": [{"equation": "BuSH → SBu* + H*, by S–H scission, opening one of the face's Si–N bonds", "notes_on_the_results": {"doubts": ["At 250 °C its product mostly falls back."]}}]}}, "inhibitor_layers": {"W(110)": {"form": "a layer of C₄H₉S from BuSH, held by S–W bonds (BuSH → C₄H₉S* + ½ H₂)", "molecules_in_the_cell": 9, "molecules_per_nm2": 6.1, "height_Å": 8.1, "bonds_to_the_face": {"S–W": {"for_each_molecule": 2.9, "mean_Å": 2.48}}, "share_of_the_face_hidden_from_above": 0.99, "widest_opening_from_above_Å": 0.4, "widest_opening_with_one_missing_Å": 3.0, "energy_of_adding_the_first_eV": {"r²SCAN+rVV10": -2.84, "rev-vdW-DF2": -2.58, "optB88-vdW": -2.56, "spread": "0.28 eV (10%)"}, "loss_by_heat": {"equation": "C₄H₉S* → C₄H₉* + S*", "doubts": ["Some of these results are doubtful; see the notes after them."], "vibrations": "calculated and estimated", "notes_on_the_results": {"doubts": ["By r²SCAN+rVV10 at 250 °C its product mostly falls back, so its rate of crossing is an upper limit on its decomposing by this path.", "In C₄H₉S* → C₄H₉* + S* nothing was followed to the gas. Its products were reached by no joined path, and may still lie far above their lowest places. So the molecule may decompose nearly as fast as it crosses that top.", "Its reaction energy is that of a lower form of the product, to which no way was calculated.", "The layer is crowded, in that its weakest molecule gains 0.6 eV less than a lone one in r²SCAN+rVV10. Any one molecule's loss can relieve that, so a fast loss may only thin the layer."]}}, "loss_by_H₂": {"equation": "C₄H₉S* + H₂ → BuSH + H*", "doubts": ["Some of these results are doubtful; see the notes after them."], "note": "In r²SCAN+rVV10 its top is crossed far faster than this, and the rate is set by the escape of what leaves.", "reaction_energy_with_the_by_product_in_the_gas_eV": {"rev-vdW-DF2": 2.11, "optB88-vdW": 2.34}, "vibrations": "calculated", "notes_on_the_results": {"doubts": ["Its path passes through a minimum at -1.21 eV in r²SCAN+rVV10, and its rate includes the wait there, with another state's vibrations standing in for that minimum's.", "Another proposed path, which might be lower, came to nothing in DFT.", "A stretch of its way has no located saddle, and a higher one may lie there.", "This is of H₂'s binding. No bound state of the whole molecule was found.", "The layer is crowded, in that its weakest molecule gains 0.6 eV less than a lone one in r²SCAN+rVV10. Any one molecule's loss can relieve that, so a fast loss may only thin the layer."]}}}, "Si₃N₄": {"height_Å": 4.0, "bonds_to_the_face": {"S–Si": {"for_each_molecule": 1.0, "mean_Å": 2.16}}, "share_of_the_face_hidden_from_above": 0.75, "widest_opening_with_one_missing_Å": 5.9, "face's_protons_left_in_the_cell": {"N–H": 9}, "energy_of_adding_the_first_eV": {"r²SCAN+rVV10": -0.42, "rev-vdW-DF2": -0.42, "optB88-vdW": -0.54, "HSE06-D3(BJ)": -0.61, "ωB97M-V": -0.45, "spread": "0.19 eV (45%)"}, "notes_on_the_results": {"doubts": ["By r²SCAN+rVV10 this form wouldn't be taken up in 100 s at 100 Pa and then stay for a second, between 100 and 300 °C, so the layer may not form."]}}}, "precursor_on_a_full_layer": {"W(110)": {"note": "These take the layer as given, though r²SCAN+rVV10 doesn't show it to stay at 150 or 250 or 350 °C.", "cell": "1.48 nm², with 210 atoms in the slab and its layer, 2×2 k-points and a cutoff of 510 eV", "whole_molecule": {"held_by": "no bond or hydrogen bond, going by distances", "shortest_distances_Å": {"its H to an inhibitor's H": 2.27}, "height_of_its_Mo_above_the_undisturbed_layer's_highest_heavy_atom_Å": 4.4, "bader_charge_of_the_bound_molecule_e": 0.03, "binding_energy_eV": {"r²SCAN+rVV10": -0.46, "rev-vdW-DF2": -0.39, "optB88-vdW": -0.62, "spread": "0.23 eV (50%)"}, "vibrations": "estimated", "desorption": {"log10_rate_constant_per_second": {"r²SCAN+rVV10": ["at once", "at once", "at once"], "rev-vdW-DF2": ["at once", "at once", "at once"], "optB88-vdW": [12.6, "at once", "at once"]}}}}, "Si₃N₄": "It wasn't calculated, since this layer isn't shown to stay at any of these temperatures, by any of the methods."}, "precursor_on_a_layer_with_one_molecule_missing": {"W(110)": {"note": "These take the layer as given, though r²SCAN+rVV10 doesn't show it to stay at 150 or 250 or 350 °C.", "cell": "1.48 nm², with 196 atoms in the slab and its layer, 2×2 k-points and a cutoff of 510 eV", "whole_molecule": {"held_by": "no bond or hydrogen bond, going by distances", "shortest_distances_Å": {"its H to an inhibitor's H": 2.26}, "height_of_its_Mo_above_the_undisturbed_layer's_highest_heavy_atom_Å": 3.2, "bader_charge_of_the_bound_molecule_e": 0.04, "binding_energy_eV": {"r²SCAN+rVV10": -0.57, "rev-vdW-DF2": -0.5, "optB88-vdW": -0.79, "spread": "0.29 eV (51%)"}, "vibrations": "estimated", "desorption": {"log10_rate_constant_per_second": {"r²SCAN+rVV10": ["at once", "at once", "at once"], "rev-vdW-DF2": ["at once", "at once", "at once"], "optB88-vdW": [10.5, 12.1, "at once"]}}}, "notes_on_the_results": {"doubts": ["The search met a form of the layer that lies 0.20 eV below the one that it was given, and its energies count from that."]}}, "Si₃N₄": "It wasn't calculated, since this layer isn't shown to stay at any of these temperatures, by any of the methods."}, "comparison": {"about": "These are calculated steps on ideal slabs, and no forecast of whether or where a film grows, even where the methods agree. A rule that we built on such steps called 22 of 50 published cases of selective deposition rightly (44%), where always saying “no selectivity” gets 25. What follows comes from the same states as the rates above. The precursor's uptake is how often an empty site gains it for at least a second. Where the bound molecule stays that long, every collision is assumed to count, less any that a calculated saddle before that state turns back. Otherwise it's the collisions times the chance of its likeliest reaction that leaves its central atom there. It has a range where a product can fall back or carry that atom off, or where the whole molecule, if it ignored its neighbours, would fill most sites but leaves within a second, as the further step that uses that state up takes a second or no time. Where r²SCAN+rVV10 has a by-product leave within that second, its calculated exit is the further step, and gives no range. By our own criterion the inhibitor stays where a lone molecule takes the layer's form within 100 s at 100 Pa, and then can't return to the gas within a second. A form that loses an H to a metal, or an acidic one to a bare metallic nitride's N or a metal's adsorbed O (whose hop to the metal is assumed), stays instead unless it's over 0.2 eV uphill in free energy, with that H adsorbed or gone as H₂ at 0.1 Pa, and always where we lack the H's energy. The layer is then taken to be complete, unless heat removes one of its molecules, or takes one over the top of a scission on a metal (other than a β hydrogen's), within a second, which may only thin it, and the precursor then has no rate. Nor has it where a form that wouldn't last crosses such a top, or loses one of two fragments other than H, sooner than it returns to the gas. Otherwise, where no form stays the surface is taken to be clean, though a few molecules may still break there, and where only another form does, whose layer wasn't calculated, the precursor has no rate. A layer is full by our own cut-off on what a further molecule gains, and a missing molecule's site is as it was before the inhibitor came. Further bonds, cross-links and reactions of a molecule's leftover ligands are left out, and only a few sorts of loss were searched. A form that has given off a by-product is assumed not to return, though on a hydroxylated oxide it might, by taking a neighbouring OH's proton.", "the_inhibitor's_fate": {"W(110)": {"r²SCAN+rVV10": ["thins or decomposes", "thins or decomposes", "thins or decomposes"], "rev-vdW-DF2": ["thins or decomposes", "thins or decomposes", "thins or decomposes"], "optB88-vdW": ["thins or decomposes", "thins or decomposes", "thins or decomposes"]}, "Si₃N₄": {"r²SCAN+rVV10": ["reacts too slowly to stay", "reacts too slowly to stay", "reacts too slowly to stay"], "rev-vdW-DF2": ["reacts too slowly to stay", "reacts too slowly to stay", "reacts too slowly to stay"], "optB88-vdW": ["reacts too slowly to stay", "reacts too slowly to stay", "reacts too slowly to stay"], "HSE06-D3(BJ)": ["reacts too slowly to stay", "reacts too slowly to stay", "reacts too slowly to stay"], "ωB97M-V": ["reacts too slowly to stay", "reacts too slowly to stay", "reacts too slowly to stay"]}}, "log10_of_the_precursor's_uptake_on_W(110)_over_that_on_Si₃N₄": {"without the inhibitor": {"r²SCAN+rVV10": [5.5, 5.7, 5.9], "rev-vdW-DF2": [7.3, 7.2, 7.1], "optB88-vdW": [3.6, 4.2, 4.6], "spread": [3.7, 3.0, 2.5]}}, "at_250_C": {"without the inhibitor": "By r²SCAN+rVV10, on W(110) the precursor binds by 4.9 eV and stays, and is assumed to be taken up at every collision, which is an upper limit, as any barrier on its way in is left out. On W(110) its bound state already has a bond far longer than in the gas, and so is partly reacted. On Si₃N₄ the precursor is taken up by reacting (N–H* + Mo(NMe₂)₄ → N–Mo(NMe₂)₃* + HNMe₂), at about 10^-2 s⁻¹. Its calculated uptake is at least tenfold faster on W(110) by all 3 methods."}}, "run_times": {"about": "Measured hours of all the calculations that this pair draws on, most of which other records share. A card is a GPU.", "programs": ["dft", "dft", "PET-MAD-S 1.6.0", "dft-python", "simple-dftd3 1.7"], "r²SCAN+rVV10": {"core_hours": 1761.4}, "rev-vdW-DF2": {"core_hours": 219.91}, "optB88-vdW": {"core_hours": 198.1}, "HSE06-D3(BJ)": {"core_hours": 1.31, "card_hours": 0.14}, "ωB97M-V": {"core_hours": 5.98, "card_hours": 0.27}, "searches, and other runs": {"core_hours": 609.52, "card_hours": 0.19}}}